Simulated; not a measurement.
{"formula": "Mg3(PO4)2", "space_group": "P2_1/c", "property": "relaxed structure and ground state", "method": {"name": "LAK", "program": "VASP 6.6.1", "in_general": "The crystal is relaxed with density functional theory in VASP, a plane-wave PAW code, using LAK, a meta-GGA functional, with spin. DFT starts from a learned potential's guess (PET-MAD or PET-OMat) where that lies near the starting structure, and from the starting structure too where the guess goes far. A few collinear magnetic orders are tried wherever a moment survives, and the relaxation keeps the starting symmetry unless such an order lowers it. All this is at 0 K, for perfectly ordered crystals, without zero-point energy, spin–orbit coupling, a Hubbard U or long-range dispersion forces. VASP gives the energies, forces and stresses, and our own optimiser moves the atoms and the cell, with the stress corrected for the finite cutoff."}, "values": {"volume_Å3_per_atom": 12.12, "density_g_per_cm3": 2.77, "formation_energy_eV_per_atom": -2.88, "band_gap_eV": 5.75, "least_direct_gap_eV": 5.78, "magnetic_order": "none"}, "structure": {"cell": {"a": 5.074, "b": 8.191, "c": 8.834, "beta": 120.91}, "sites": [["Mg", "2a", 0, 0, 0], ["Mg", "4e", 0.0112, 0.1431, 0.6078], ["P", "4e", 0.3373, 0.6952, 0.3012], ["O", "4e", 0.1832, 0.6352, 0.7394], ["O", "4e", 0.1931, 0.5752, 0.145], ["O", "4e", 0.2599, 0.645, 0.4415], ["O", "4e", 0.3159, 0.1988, 0.1228]], "relaxed_in": "LAK", "starting_structure": "a measured one from the Crystallography Open Database", "before_relaxation": {"space_group": "P2_1/c", "cell": {"a": 5.071, "b": 8.282, "c": 8.832, "beta": 120.93}, "sites": [["Mg", "2a", 0, 0, 0], ["Mg", "4e", 0.0175, 0.1432, 0.6095], ["P", "4e", 0.3359, 0.6946, 0.3004], ["O", "4e", 0.1878, 0.6371, 0.7408], ["O", "4e", 0.1914, 0.5759, 0.1455], ["O", "4e", 0.2599, 0.6446, 0.4411], ["O", "4e", 0.3226, 0.1995, 0.1262]]}}, "measured": ["Measured at 296 K: a = 5.071 Å, b = 8.282 Å, c = 8.832 Å and β = 120.93° (Hong et al., Acta Crystallographica C, 2010; COD 2017953). The relaxed volume is 1.0% smaller. In the measured cell, the relaxed fractional coordinates put every atom within 0.04 Å of its measured place."], "notes_on_the_results": {"notes": ["Relaxed Mg₃(PO₄)₂: space group P2_1/c, 26 atoms in the primitive cell, 12.12 Å³ per atom, 2.77 g/cm³", "Neighbours: Mg1 has 6 O (2 at 2.03, 2 at 2.13 and 2 at 2.15 Å) [MgO₆ octahedron, angles 81 to 99°]. Mg2 has 5 O at 1.96 to 2.12 Å. P has 4 O (1 at 1.53, 2 at 1.54 and 1 at 1.55 Å). O1, O2, O3 and O4 have 1 P at 1.53 to 1.55 Å and 2 Mg at 1.96 to 2.15 Å. The shortest Mg–Mg distance is 2.99 Å.", "Formation energy: −2.880 eV per atom, from hcp Mg (space group P6_3/mmc), black P (space group Cmce; measured enthalpies usually start from red P or else from white P, which lies higher) and O₂ molecules.", "Magnetism: no moments survive from a start with parallel spins.", "Band gap (LAK): 5.75 eV, indirect, from a point near k = (0, 0, 0.33) to Γ. At their nearest, the two edges' k-points lie 0.28 Å⁻¹ apart. The least direct gap is 5.78 eV, at Γ. Here k is in the reciprocal axes of the conventional cell."]}, "run_times": {"this_calculation": ["VASP, LAK single point (26 atoms, 16 k-points, spin-polarised, light settings): 6.4 min on 4 vCPUs (AMD EPYC).", "VASP, LAK single point (26 atoms, 72 k-points): 3.0 min on 16 vCPUs (AMD EPYC).", "The learned potential PET-OMat, finite-difference Hessian to precondition DFT's relaxation (26 atoms): 24 s on 4 vCPUs (AMD EPYC).", "VASP, LAK relaxation (26 atoms, 16 k-points, 3 steps): 4.2 min on 16 vCPUs (AMD EPYC).", "VASP, LAK single point with band energies (26 atoms, 36 k-points, bands at 126 k-points): 10 min on 16 vCPUs (AMD EPYC).", "Together these used 5.2 vCPU-hours."]}}